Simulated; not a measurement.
{"formula": "Sr3Ir3Zn", "space_group": "Cmcm", "property": "orbital make-up of the electronic states", "method": {"name": "r²SCAN, with Löwdin's projections of the states", "program": "our DFT code", "known_error": "In our tests on 61 crystals, our DFT code and VASP agreed within 0.05 eV on a centre and 1 point on a share nine times in ten, but another choice of orbitals often changes a share by 10 to 60% of itself, and typically moves a centre by 0.1 eV, or by 0.3 for an early metal's d and 0.7 for a metal's p."}, "notes": ["Our DFT code projects the states on free atoms' orbitals, made orthogonal by Löwdin's method, and our own script averages over energy, so counts and shares are approximate.", "A shell's centre is the mean energy of the middle 80% of its filled states, over all its element's atoms, and its marks are the means around their 10% and 90% points. Its count includes its share of the bonds, so a formally empty shell has one too.", "In our tests against measurement (in arXiv:1505.05245 and arXiv:2007.11150), r²SCAN put the d states of Zn and Cd 1.6 to 3.2 eV too high.", "Energies are from the Fermi level, and states are counted down to −12 eV, or −17 for Zn 3d. A shell may have gaps between its marks, so its centre is a mean and needn't be a level. Weight in a distant band can pull a mark far out, and the centre too.", "Densities of states are of both spins, and are converged to about 5%, except beside narrow peaks and in dips. Those at the Fermi level are averaged over about 0.1 eV, so beside a steep edge they take in its tail.", "The rest of the states lies in shells that aren't named, such as most elements' outer s, or in no orbital, as between the atoms. Most metals' empty p shells aren't projected on, so their neighbours' counts and shares take in part of that weight.", "The empty d shell of Sr is projected on for the shares, and not for the counts.", "The d shell of Sr is wide enough to take in part of the neighbours' states, so its weight at the Fermi level can be too high.", "These states are calculated without spin–orbit coupling, which would split Ir 5d."], "caution": "The crystal's structure or ground state is in some doubt; see the notes after the results.", "values": {"filled_shells": {"Ir 5d": {"electrons_per_atom": 8.4, "centre_eV": -2.55, "lower_mark_eV": -4.3, "upper_mark_eV": -1.0}, "Zn 3d": {"electrons_per_atom": 10.0, "centre_eV": -7.35, "lower_mark_eV": -7.5, "upper_mark_eV": -7.1}}, "states_at_the_fermi_level_per_eV_per_atom": 0.54, "mean_states_per_eV_per_atom_in_ranges_from_the_fermi_level": {"−1.5 to 0 eV": 0.64, "−0.3 to 0 eV": 0.49, "0 to 0.3 eV": 0.6, "0 to 1.5 eV": 0.63}, "shares_at_the_fermi_level_percent": {"Ir 5d": 63, "Sr 4d": 17, "the rest": 19}, "states_at_the_fermi_level_per_eV_per_atom_of_its_element": {"Sr 4d": 0.21, "Ir 5d": 0.8, "Zn 3d": 0.019}}, "structure": {"cell": {"a": 4.512, "b": 11.048, "c": 13.52}, "sites": [["Sr", "4c", 0, 0.0233, 0.25], ["Sr", "8f", 0, 0.2682, 0.6066], ["Ir", "4c", 0, 0.3406, 0.25], ["Ir", "8f", 0, 0.4419, 0.0856], ["Zn", "4a", 0, 0, 0]], "relaxed_in": "r²SCAN", "starting_structure": "a calculated one from the Alexandria database"}, "ground_state": {"method": "r²SCAN", "program": "our DFT code", "energy_above_hull_meV_per_atom": 0, "magnetic_order": "ferromagnetic", "kind_of_order_is_decided_in_this_method": false}, "notes_on_the_results": {"notes": ["Within 1.5 eV of the Fermi level the density of states, per eV and atom and averaged over about 0.1 eV, is highest (1.06) at −1.45 eV. Within 1.5 eV of the Fermi level it is lowest (0.48) at −0.45 eV.", "The remaining notes are on the crystal's structure and ground state.", "The magnetic order is undecided, since the lowest states are too close to rank with confidence. DFT often gives a metal weak moments that the real one lacks, so this one's may not be real.", "The moments vanish in a run with spin–orbit coupling, so the magnetic order that is given may exist only without it."]}, "run_times": {"this_property": ["Our DFT code, r²SCAN single point with density of states, 4 runs (14 atoms, 1,280-point k-mesh for the density of states, spin-polarised): from 2.0 min (243 k-points) to 4.0 min (676 k-points) on 16 vCPUs (AMD EPYC), summing to 12 min.", "Of these, the runs added for the analysis of the shells (methods run: r²SCAN) used 99 vCPU-minutes.", "Of these, the runs added for the analysis of the Fermi level (methods run: r²SCAN) used 97 vCPU-minutes.", "A calculation may also rest on runs that weren't added for it."]}}